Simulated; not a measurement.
{"series": "on α-cristobalite SiO₂(101) with 4.9 single silanols per nm²: first a precursor of Co binds at O–H and loses acac as Hacac; and in this step H₂O replaces the grafted group's acac with OH, releasing Hacac", "what_changes": "the rest of the precursor", "about": "These values are gathered from the members' own records, and the series may have further members that aren't given here. A pair of members is compared in the methods that have both. The methods disagree on it if two put it in opposite orders, each by more than any stated margin, and it's otherwise too close to tell if one is within that margin. Signs are counted likewise. A percentage is null where the mean size is within the margin. Agreement between methods doesn't show that they're right.", "quantities": [{"quantity": "the largest rise on the whole way from the reactants to the products, any desorption included, in eV", "methods_and_checks": ["Plane-wave PAW DFT on slabs in the DFT code, with no zero-point terms. A learned potential proposed the structures, r²SCAN+rVV10 converged them, and any other method is a single point on those. This sort of step missed our check against measurements. Against 4 measured apparent activation energies, of silanes with silica's OH and of water with Al–CH₃, with zero-point terms added, r²SCAN+rVV10 was off by 0.27 eV on average (31% of their mean size), and too low in 2. On the same structures the error was 0.26 eV (30%) in HSE06-D3(BJ), 0.28 eV (33%) in rev-vdW-DF2, 0.48 eV (56%) in RPBE. Of 5 differences over 0.3 eV between those cases, r²SCAN+rVV10 had the right sign in 3, and was off by 0.45 eV (55%) on average. One reference was measured in supercritical CO₂, and one is our slope through two measured rates. No barrier of a metal precursor, or on a nitride, was checked. As a rough test of energies, one molecule's ligand exchanges in r²SCAN+rVV10 released this share of a whole cycle's measured heat, which includes the film's condensation: 72% for Al₂O₃. RPBE has no dispersion term, so can put a state that dispersion binds, as it does a large adsorbed molecule, far too high. The methods' agreement is therefore also counted without it."], "members": [{"member": "Co(acac)₂", "r²SCAN+rVV10": 2.31, "HSE06-D3(BJ)": 2.35, "rev-vdW-DF2": 1.99}, {"member": "Co(acac)₃", "note": "Its own record lists a doubt. The program warned of one of its states in rev-vdW-DF2 and RPBE.", "r²SCAN+rVV10": 2.78, "HSE06-D3(BJ)": 2.24, "rev-vdW-DF2": 2.58, "RPBE": 1.47}], "agreement": {"margin": 0.03, "all methods but RPBE": {"on_each_member's_sign": {"agree": 2, "disagree": 0}, "on_each_pair's_order": {"agree": 0, "disagree": 1}}, "all methods": {"on_each_member's_sign": {"agree": 2, "disagree": 0}, "on_each_pair's_order": {"agree": 0, "disagree": 1}}, "HSE06-D3(BJ) against r²SCAN+rVV10": {"on_each_member's_sign": {"agree": 2, "disagree": 0}, "on_each_pair's_order": {"agree": 0, "disagree": 1}, "mean_difference": -0.25, "mean_absolute_difference_as_percent_of_the_mean_size": 11.4, "mean_absolute_difference_in_changes_between_members_as_percent_of_their_mean_size": 123.4}, "rev-vdW-DF2 against r²SCAN+rVV10": {"on_each_member's_sign": {"agree": 2, "disagree": 0}, "on_each_pair's_order": {"agree": 1, "disagree": 0}, "mean_difference": -0.26, "mean_absolute_difference_as_percent_of_the_mean_size": 10.2, "mean_absolute_difference_in_changes_between_members_as_percent_of_their_mean_size": 25.5}}}, {"quantity": "the adsorption energy, in eV", "methods_and_checks": ["Plane-wave PAW DFT on slabs in the DFT code, with no zero-point terms. A learned potential proposed the structures, r²SCAN+rVV10 converged them, and any other method is a single point on those. This sort of step missed our check against measurements. Against 4 measured apparent activation energies, of silanes with silica's OH and of water with Al–CH₃, with zero-point terms added, r²SCAN+rVV10 was off by 0.27 eV on average (31% of their mean size), and too low in 2. On the same structures the error was 0.26 eV (30%) in HSE06-D3(BJ), 0.28 eV (33%) in rev-vdW-DF2, 0.48 eV (56%) in RPBE. Of 5 differences over 0.3 eV between those cases, r²SCAN+rVV10 had the right sign in 3, and was off by 0.45 eV (55%) on average. One reference was measured in supercritical CO₂, and one is our slope through two measured rates. No barrier of a metal precursor, or on a nitride, was checked. As a rough test of energies, one molecule's ligand exchanges in r²SCAN+rVV10 released this share of a whole cycle's measured heat, which includes the film's condensation: 72% for Al₂O₃. RPBE has no dispersion term, so can put a state that dispersion binds, as it does a large adsorbed molecule, far too high. The methods' agreement is therefore also counted without it."], "members": [{"member": "Co(acac)₂", "r²SCAN+rVV10": -0.86, "HSE06-D3(BJ)": -0.83, "rev-vdW-DF2": -0.79, "RPBE": -0.47}, {"member": "Co(acac)₃", "note": "Its own record lists a doubt. In its adsorbed state a bond of the surface's own has already changed.", "r²SCAN+rVV10": -0.91, "HSE06-D3(BJ)": -0.85, "rev-vdW-DF2": -0.82, "RPBE": -0.54}], "agreement": {"margin": 0.03, "all methods but RPBE": {"on_each_member's_sign": {"agree": 2, "disagree": 0}, "on_each_pair's_order": {"agree": 0, "disagree": 0, "too_close_to_tell": 1}}, "all methods": {"on_each_member's_sign": {"agree": 2, "disagree": 0}, "on_each_pair's_order": {"agree": 0, "disagree": 0, "too_close_to_tell": 1}}, "HSE06-D3(BJ) against r²SCAN+rVV10": {"on_each_member's_sign": {"agree": 2, "disagree": 0}, "on_each_pair's_order": {"agree": 0, "disagree": 0, "too_close_to_tell": 1}, "mean_difference": 0.045, "mean_absolute_difference_as_percent_of_the_mean_size": 5.1, "mean_absolute_difference_in_changes_between_members_as_percent_of_their_mean_size": 60.0}, "rev-vdW-DF2 against r²SCAN+rVV10": {"on_each_member's_sign": {"agree": 2, "disagree": 0}, "on_each_pair's_order": {"agree": 0, "disagree": 0, "too_close_to_tell": 1}, "mean_difference": 0.08, "mean_absolute_difference_as_percent_of_the_mean_size": 9.0, "mean_absolute_difference_in_changes_between_members_as_percent_of_their_mean_size": 40.0}, "RPBE against r²SCAN+rVV10": {"on_each_member's_sign": {"agree": 2, "disagree": 0}, "on_each_pair's_order": {"agree": 1, "disagree": 0}, "mean_difference": 0.38, "mean_absolute_difference_as_percent_of_the_mean_size": 42.9, "mean_absolute_difference_in_changes_between_members_as_percent_of_their_mean_size": 40.0}}}, {"quantity": "the reaction energy, in eV", "methods_and_checks": ["Plane-wave PAW DFT on slabs in the DFT code, with no zero-point terms. A learned potential proposed the structures, r²SCAN+rVV10 converged them, and any other method is a single point on those. This sort of step missed our check against measurements. Against 4 measured apparent activation energies, of silanes with silica's OH and of water with Al–CH₃, with zero-point terms added, r²SCAN+rVV10 was off by 0.27 eV on average (31% of their mean size), and too low in 2. On the same structures the error was 0.26 eV (30%) in HSE06-D3(BJ), 0.28 eV (33%) in rev-vdW-DF2, 0.48 eV (56%) in RPBE. Of 5 differences over 0.3 eV between those cases, r²SCAN+rVV10 had the right sign in 3, and was off by 0.45 eV (55%) on average. One reference was measured in supercritical CO₂, and one is our slope through two measured rates. No barrier of a metal precursor, or on a nitride, was checked. As a rough test of energies, one molecule's ligand exchanges in r²SCAN+rVV10 released this share of a whole cycle's measured heat, which includes the film's condensation: 72% for Al₂O₃. RPBE has no dispersion term, so can put a state that dispersion binds, as it does a large adsorbed molecule, far too high. The methods' agreement is therefore also counted without it."], "members": [{"member": "Co(acac)₂", "r²SCAN+rVV10": 1.16, "HSE06-D3(BJ)": 1.21, "rev-vdW-DF2": 1.01, "RPBE": 0.86}, {"member": "Co(acac)₃", "note": "Its own record lists a doubt.", "r²SCAN+rVV10": 1.38, "HSE06-D3(BJ)": 1.17, "rev-vdW-DF2": 1.38, "RPBE": 0.54}], "agreement": {"margin": 0.03, "all methods but RPBE": {"on_each_member's_sign": {"agree": 2, "disagree": 0}, "on_each_pair's_order": {"agree": 0, "disagree": 1}}, "all methods": {"on_each_member's_sign": {"agree": 2, "disagree": 0}, "on_each_pair's_order": {"agree": 0, "disagree": 1}}, "HSE06-D3(BJ) against r²SCAN+rVV10": {"on_each_member's_sign": {"agree": 2, "disagree": 0}, "on_each_pair's_order": {"agree": 0, "disagree": 1}, "mean_difference": -0.08, "mean_absolute_difference_as_percent_of_the_mean_size": 10.2, "mean_absolute_difference_in_changes_between_members_as_percent_of_their_mean_size": 118.2}, "rev-vdW-DF2 against r²SCAN+rVV10": {"on_each_member's_sign": {"agree": 2, "disagree": 0}, "on_each_pair's_order": {"agree": 1, "disagree": 0}, "mean_difference": -0.075, "mean_absolute_difference_as_percent_of_the_mean_size": 5.9, "mean_absolute_difference_in_changes_between_members_as_percent_of_their_mean_size": 68.2}, "RPBE against r²SCAN+rVV10": {"on_each_member's_sign": {"agree": 2, "disagree": 0}, "on_each_pair's_order": {"agree": 0, "disagree": 1}, "mean_difference": -0.57, "mean_absolute_difference_as_percent_of_the_mean_size": 44.9, "mean_absolute_difference_in_changes_between_members_as_percent_of_their_mean_size": 245.5}}}]}